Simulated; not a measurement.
{"formula": "InSnAsSe", "space_group": "P3m1", "property": "spin–orbit splittings at the band edges", "method": {"name": "r²SCAN with spin–orbit coupling", "program": "dft", "known_error": "In our tests on 11 semiconductors with no atom heavier than tellurium, r²SCAN's split-off energies were typically 5% under the measured ones (in Carrier and Wei, arXiv:cond-mat/0403409), while its gaps are usually too narrow, and its spin splittings have had only one test against measurement (Sakano et al., arXiv:1205.3005)."}, "notes": ["The bands, and so the gap, were made self-consistent with spin–orbit coupling, with no atom moved.", "Coordinates of k are in the reciprocal axes of the conventional cell."], "caution": "The crystal's structure or ground state is in some doubt; see the notes after the results.", "values": {"r²SCAN_gap_without_the_coupling_eV": 0.36, "r²SCAN_gap_with_the_coupling_eV": 0.3, "valence_top_at": "near k = (0.03, 0.03, 0.5)", "conduction_bottom_at": "near k = (0.01, 0, 0.5)", "valence_spin_splitting_meV": 100, "conduction_spin_splitting_meV": 31, "conduction_spin_splitting_coefficient_α_eV_Å": 0.64}, "structure": {"cell": {"a": 4.059, "c": 8.163}, "sites": [["In", "1a", 0, 0, 0], ["Sn", "1a", 0, 0, 0.3441], ["As", "1b", "1/3", "2/3", 0.4923], ["Se", "1c", "2/3", "1/3", 0.8485]], "relaxed_in": "r²SCAN+rVV10", "starting_structure": "a calculated one from the Alexandria database"}, "ground_state": {"method": "r²SCAN+rVV10", "program": "dft", "energy_above_hull_meV_per_atom": 67, "magnetic_order": "none"}, "notes_on_the_results": {"notes": ["Without the coupling, neither edge is a threefold level that lies clear of the other bands, so no split-off energy is given.", "Spins at the valence edge: the band's two branches lie 103 meV apart. The edge lies 0.107 Å⁻¹ from A, where time reversal makes them meet, and 185 meV higher than the band there. That is more than the splitting, so the edge has been moved by something else, and no linear coefficient describes it. Close to A the band's branches part by 2αk, with α of 0.96 eV Å across [0 0 1] and next to nothing along it, which doesn't count as the edge's.", "Spins at the conduction edge: the band's two branches lie 31 meV apart. The edge lies 0.025 Å⁻¹ from A, where time reversal makes them meet, and 5.5 meV lower than the band there. Near A they part by 2αk, with a linear coefficient α of 0.64 eV Å across [0 0 1] and next to nothing along it. The spins circle round the point at right angles to k, in Rashba's pattern. Their component along any one axis makes up at most 50% of their squared length, with each direction of k weighted by its splitting squared. Rashba's pattern makes up 100% of the spins' squared length, with the same weights.", "The remaining notes are on the crystal's structure and ground state.", "In r²SCAN+rVV10, a gap as narrow as this crystal's is often half the real one, or less."]}, "run_times": {"this_property": ["r²SCAN single point, 2 runs (4 atoms): 6 s (108 k-points) and 11 s (405 k-points) on 4 vCPUs (AMD EPYC).", "r²SCAN single point with band energies, 4 runs (4 atoms, 243 k-points): from 9 s (bands at 22 k-points) to 15 s (bands at 140 k-points) on 4 vCPUs (AMD EPYC), summing to 43 s.", "r²SCAN+SOC single point with band energies (4 atoms, 196 k-points, with a search for the band edges over many further k-points): 9 s on 16 vCPUs (AMD EPYC).", "Together these used 6.4 vCPU-minutes."]}}